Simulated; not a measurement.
{"formula": "SrIn2As2", "space_group": "P6_3/mmc", "property": "relaxed structure and ground state", "method": {"name": "vdW-DF-cx", "program": "VASP 6.6.1", "in_general": "The crystal is relaxed with density functional theory in VASP, a plane-wave PAW code, using vdW-DF-cx, a nonlocal van der Waals functional, with spin. DFT starts from a learned potential's guess (PET-MAD or PET-OMat) where that lies near the starting structure, and from the starting structure too where the guess goes far. A few collinear magnetic orders are tried wherever a moment survives, and the relaxation keeps the starting symmetry unless such an order lowers it. All this is at 0 K, for perfectly ordered crystals, without zero-point energy, spin–orbit coupling or a Hubbard U. VASP gives the energies, forces and stresses, and our own optimiser moves the atoms and the cell, with the stress corrected for the finite cutoff."}, "structure": {"cell": {"a": 4.24, "c": 18.018}, "sites": [["Sr", "2a", 0, 0, 0], ["In", "4f", "1/3", "2/3", 0.1727], ["As", "4f", "1/3", "2/3", 0.6076]], "relaxed_in": "vdW-DF-cx", "starting_structure": "a calculated one from the Materials Project", "before_relaxation": {"space_group": "P6_3/mmc", "cell": {"a": 4.259, "c": 18.205}, "sites": [["Sr", "2a", 0, 0, 0], ["In", "4f", "1/3", "2/3", 0.1731], ["As", "4f", "1/3", "2/3", 0.6088]]}}, "values": {"volume_Å3_per_atom": 28.05, "density_g_per_cm3": 5.53, "formation_energy_eV_per_atom": -0.622, "band_gap_eV": 0.0, "magnetic_order": "none"}, "notes_on_the_results": {"notes": ["Relaxed SrIn₂As₂: space group P6_3/mmc, 10 atoms in the primitive cell, 28.05 Å³ per atom, 5.53 g/cm³", "Neighbours: Sr has 6 As at 3.12 Å [SrAs₆ octahedron, angles 86 to 94°]. In has 3 As at 2.71 Å and 1 In at 2.79 Å [InAs₃, with angles of 103°]. As has 3 In at 2.71 Å and 3 Sr at 3.12 Å. The shortest Sr–In distance is 3.96 Å.", "Formation energy: −0.622 eV per atom, from fcc Sr (space group Fm-3m), tetragonal In (space group I4/mmm) and grey As (space group R-3m).", "Magnetism: no moments survive from a start with parallel spins.", "Band gap (vdW-DF-cx): none, or under 0.05 eV, as the valence and conduction bands touch or nearly do. They are at most 0.01 eV apart, and the search goes no further. The density of states at the Fermi level, averaged over about 0.1 eV, is under 0.02 per eV per atom."]}, "run_times": {"this_calculation": ["VASP, vdW-DF-cx single point, 2 runs (10 atoms): 51 s (25 k-points, spin-polarised, light settings) and 2.3 min (98 k-points) on 16 vCPUs (AMD EPYC).", "The learned potential PET-OMat, finite-difference Hessian to precondition DFT's relaxation (10 atoms): 8 s on 4 vCPUs (Intel Xeon).", "VASP, vdW-DF-cx relaxation (10 atoms, 72 k-points, 4 steps): 4.5 min on 16 vCPUs (AMD EPYC).", "VASP, vdW-DF-cx single point with band energies (10 atoms, 98 k-points, bands at 277 k-points): 13 min on 16 vCPUs (AMD EPYC).", "Together these used 5.5 vCPU-hours."]}}